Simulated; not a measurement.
{"formula": "SrAl4O7", "space_group": "C2/c", "property": "point defect", "of": {"defect": "Si on Al's site", "site": ["Al", "8f", 0.1685, 0.0867, 0.7942]}, "method": {"name": "DD-RSH-CAM supercell at one k-point, with the atoms held where r²SCAN left them after a search in PBEsol, and corrected for its size", "program": "VASP 6.6.1, with our DFT code for the band gap and the permittivities, and pydefect 0.10.1 for the correction", "known_error": "Seventeen donors' levels were 0.19 eV from measured ones on average, but the six deeper than 0.1 eV were 0.4 off and the worst 1.7."}, "notes": ["Charges from +1 to −1 were calculated, in a supercell of 96 atoms whose images lie 10.6 Å apart. There, at one mean-value k-point, away from Γ, VASP relaxed twelve defect structures with PBEsol, and then, with r²SCAN, the best at each charge that the defect held. A relaxation stops, often at its first step in the second functional, once it is predicted to gain under 4 meV more in the first or 8 meV in the second, and that gain is counted. One that runs out of steps may have up to 50 meV left. The size correction (after Kumagai and Oba) uses a static permittivity of 5.8 to 9.1 by axis. Of two sites it is on the one that is lowest at a charge of +1, by 0.27 eV in PBEsol. Its other charges were started only there, and on another site its levels may differ.", "VASP then ran DD-RSH-CAM on four of the defect's structures and on the perfect cell, with the atoms held. Those are the states that were stable in r²SCAN or might become so, and the hybrid hasn't tested any other charge. The valence-band top is the perfect cell's highest level, moved by r²SCAN's step from its k-point to the true top, and the gap of 8.1 eV is DD-RSH-CAM's by our DFT code. DD-RSH-CAM's share of exact exchange falls from 100% at short range to 38% at long range, which is the inverse of the crystal's electronic permittivity, and is half way between at 0.4 Å.", "Only the nearest neighbours are listed, so longer bonds may be left out.", "In our tests on nine oxides of Zn, Cd or main-group metals, DD-RSH-CAM's gap was always wider than the measured one, by 0.7 eV on average. So this gap may be too wide, and levels may lie nearer one edge or both than is given.", "The remaining notes are on the crystal's structure and ground state.", "The gap in r²SCAN is typically 20 to 30% too narrow, by our tests."], "caution": "Some of these results are doubtful; see the notes after them.", "structure": {"cell": {"a": 13.059, "b": 9.03, "c": 5.549, "beta": 106.18}, "sites": [["Sr", "4e", 0, 0.1894, 0.25], ["Al", "8f", 0.1215, 0.4402, 0.7654], ["Al", "8f", 0.1685, 0.0867, 0.7942], ["O", "4e", 0, 0.475, 0.25], ["O", "8f", 0.119, 0.0377, 0.045], ["O", "8f", 0.1249, 0.259, 0.6704], ["O", "8f", 0.1903, 0.445, 0.0971]], "relaxed_in": "r²SCAN", "starting_structure": "a measured one from the Crystallography Open Database"}, "values": {"host_band_gap_eV": 8.05, "stable_charges": null, "transition_levels": [{"charges": "+1/-1", "above_valence_band_eV": null, "below_conduction_band_eV": null}]}, "ground_state": {"method": "r²SCAN", "program": "our DFT code", "energy_above_hull_meV_per_atom": 13, "magnetic_order": "none"}, "notes_on_the_results": {"notes": ["As the Fermi level rises through the gap, the defect's charge seems to go from +1 to −1. (+1/−1) isn't settled: at a charge of 0, the study in r²SCAN, with self-interaction taken out, traps its electron, and the hybrid binds it less than that study does, and by under 0.6 eV if at all, on a structure from that study. Whatever that state's energy, the charges +1 and −1 cross 7.42 eV above the valence-band top and 0.64 eV below the conduction-band bottom, so the donor level is at least that deep. The charge of −1 may not be stable at all, since the state at a charge of 0 may lie lower.", "Counting from the valence-band top, the study from r²SCAN's energies, in HSE06's gap of 5.5 eV, has (+1/0) at 4.84 eV. That puts (+1/0) 0.70 eV below HSE06's conduction-band bottom. That study's energy at a charge of 0 isn't plain r²SCAN's, whose self-interaction tends to spread a carrier. The trapped electron's energy is taken from its orbital, as calculated in the same structure without that carrier. Not all of that study's levels are settled.", "At a charge of +1, it has 4 O at 1.62 to 1.68 Å, where Al had 4 O at 1.73 to 1.80 Å. At a charge of −1, it has 4 O at 1.76 to 2.00 Å, where Al had 4 O at 1.73 to 1.80 Å, and lies 0.5 Å off the site, and one O atom has moved 0.8 Å off its site.", "At a charge of −1, DD-RSH-CAM leaves a force of 0.7 eV/Å, net of any in the perfect cell, on an atom, so that state might gain up to some tenths of an eV by relaxing. With self-interaction taken out, the study in r²SCAN traps an electron 0.70 eV from the conduction-band bottom, at a charge of 0. Methods can differ by half an eV or more on such a carrier, even on one structure.", "These further numbers aren't settled. A state at a charge of 0 isn't counted, since a carrier is bound less than in r²SCAN with its self-interaction taken out. If it is counted, then by DD-RSH-CAM's own states, at +1, 0 and −1, the metastable (+1/0) lies 0.33 eV below the conduction-band bottom.", "No starting structure put a second electron into the first one's distortion, so a state with two may lie lower than any here, which would deepen its level or add one."]}, "run_times": {"this_property": ["Our DFT code, r²SCAN DFPT permittivity and Born charges with their ground state (24 atoms, 32 k-points, further k-points of its own for the field's response): 13 s on 16 vCPUs (AMD EPYC).", "Our DFT code, RPA@r²SCAN dielectric matrix at one q-point with its ground state (24 atoms, 2 k-points, 1,311 empty bands, 150 eV screening cutoff): 37 s on 16 vCPUs (AMD EPYC).", "Our DFT code, DD-RSH-CAM single point (24 atoms, 24 k-points): 65 s on 16 vCPUs (AMD EPYC).", "Our DFT code, r²SCAN single point (24 atoms, 32 k-points): 7 s on 4 vCPUs (AMD EPYC 9R45).", "Our DFT code, HSE06 single point (24 atoms, 24 k-points): 47 s on 16 vCPUs (AMD EPYC).", "Our DFT code, r²SCAN single point with band energies (24 atoms, 60 k-points, bands at 4 k-points): 12 s on 4 vCPUs (AMD EPYC).", "Our DFT code, r²SCAN DFPT Γ-point phonons, permittivity and Born charges with their ground state (24 atoms, 32 k-points, further k-points of its own for the field's response): 2.1 min on 4 vCPUs (Intel Xeon 6975P-C).", "pydefect, finite-size charge corrections, 16 runs: 2 to 3 s each on 4 vCPUs, summing to 40 s.", "Its runs, timed or not, include those on the perfect crystal, and the semilocal search for the defect's structures."]}}